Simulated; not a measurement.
{"formula": "In4Te3", "space_group": "Pnnm", "property": "the gap and the moments in a hybrid functional", "method": {"name": "a hybrid functional, starting from the crystal as relaxed in r²SCAN+rVV10", "program": "dft", "settings": {"hybrid": "r2SCAN0"}, "run_in": "r²SCAN0", "as_run": ["The DFT code calculated the crystal as relaxed in r²SCAN+rVV10, with no atom moved, in r²SCAN0, which has 25% exact exchange at every range, with the rest of exchange and correlation from r²SCAN."], "in_general": "Bands and any moments are made self-consistent in the hybrid from the ground state's magnetic order, with atoms held and without spin–orbit coupling. The less a crystal screens, the more exact exchange it needs. In our tests against 125 nonmagnetic solids' measured gaps, HSE06 was mostly nearer where PBE0 gave under 5 eV, which averaged 0.5 too wide. PBE0 was nearer above. Beyond 6.5 eV both fell short. The DFT code gives the levels and the moments, and our own scripts find the band edges among them.", "caveats": ["Spin–orbit coupling, which is left out, may narrow this gap. In our tests on 257 tellurides, pooled over methods from PBE and r²SCAN to hybrids and G₀W₀, it took 0.2 eV off the gap in the median, and up to 0.6."]}, "notes": ["The DFT code calculated the crystal as relaxed in r²SCAN+rVV10, with no atom moved, in r²SCAN0, which has 25% exact exchange at every range, with the rest of exchange and correlation from r²SCAN."], "values": {"band_gap_by_r²SCAN0_in_eV": 1.18}, "structure": {"cell": {"a": 12.838, "b": 15.713, "c": 4.454}, "sites": [["In", "4g", 0.0257, 0.1852, 0], ["In", "4g", 0.1063, 0.4292, 0], ["In", "4g", 0.1456, 0.0375, 0], ["In", "4g", 0.1554, 0.7145, 0], ["Te", "4g", 0.3525, 0.4241, 0], ["Te", "4g", 0.3598, 0.0961, 0], ["Te", "4g", 0.3628, 0.7758, 0]], "relaxed_in": "r²SCAN+rVV10", "starting_structure": "a measured one from the Crystallography Open Database"}, "notes_on_the_results": {"notes": ["Band gap (r²SCAN0): 1.18 eV, direct, at Γ. Spin–orbit coupling, which is left out, may narrow this gap. In our tests on 257 tellurides, pooled over methods from PBE and r²SCAN to hybrids and G₀W₀, it took 0.2 eV off the gap in the median, and up to 0.6. r²SCAN+rVV10's own gap is 0.33 eV, and direct."]}, "run_times": {"this_calculation": ["r²SCAN0 single point (28 atoms, 10 k-points): 22 s on 32 vCPUs (AMD EPYC).", "r²SCAN0 single point with band energies (28 atoms, 10 k-points, bands at 5 k-points): 44 s on 32 vCPUs (AMD EPYC).", "Together these used 35 vCPU-minutes."]}}